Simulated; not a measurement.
{"formula": "CaPd", "space_group": "Pm-3m", "property": "surface energy and work function", "of": {"face": "(1 1 0)", "termination": "CaPd, with CaPd at 2.48 Å beneath it as cut"}, "method": {"name": "r²SCAN on a slab", "program": "dft", "known_error": "In our r²SCAN tests, work functions were 0.2 eV too low on average and up to 0.7 (37 faces of 16 crystals), and five elements' mean surface energies within 21% of measurement; compounds' are untested."}, "notes": ["The surface stress is rough: in our test on one face of a metal, it went from 0.8 to 1.9 N/m with the mesh and the thickness.", "The cut breaks 23.0 Ca–Pd (3.03 Å), 11.5 Ca–Ca (3.50 Å) and 11.5 Pd–Pd (3.50 Å) bonds per nm², for the two new faces together.", "The slab is bare and stoichiometric. A learned potential (PET-OMat) chose its cut and starting positions, from which r²SCAN relaxed it. A reconstruction may have been missed, and no other thickness was tried.", "The remaining notes are on the crystal's structure and ground state.", "A real form can lie above another if it is made at high pressure or temperature. DFT can also misrank two forms, as r²SCAN puts rutile above anatase, and hcp Co above bcc."], "structure": {"cell": {"a": 3.504}, "sites": [["Ca", "1a", 0, 0, 0], ["Pd", "1b", 0.5, 0.5, 0.5]], "relaxed_in": "r²SCAN", "starting_structure": "a calculated one from the Materials Project", "slab": {"atoms": 12, "thickness_A": 14.9, "surface_cell": {"a": 3.5, "b": 4.96, "gamma": 90.0}}}, "values": {"surface_energy_J_per_m2": 0.78, "work_function_eV": 3.11, "tensile_surface_stress_averaged_over_directions_N_per_m": 1.3, "outer_atoms_move_out_from_slab_middle_A": {"Ca": 0.13, "Pd": -0.24}}, "ground_state": {"method": "r²SCAN", "program": "dft", "energy_above_hull_meV_per_atom": 11, "magnetic_order": "none"}, "notes_on_the_results": {"notes": ["The remaining notes are on the crystal's structure and ground state.", "The crystal lies 11 meV per atom above another structure of this formula, one built by analogy with a form of EuPd, in space group Cmcm."]}, "run_times": {"this_property": ["The learned potential PET-OMat, first guess at the structure, which DFT may not use (2 atoms): 9 s on 4 vCPUs (Intel Xeon).", "The learned potential PET-OMat, screening and relaxations of candidate slabs, 3 runs (at most 112 atoms): from 17 s (1 face) to 43 s (7 faces) on 16 vCPUs (Intel Xeon), summing to 83 s.", "r²SCAN relaxation in a fixed cell (12 atoms, 88 k-points, cell with vacuum, 4 steps): 29 s on 4 vCPUs (Intel Xeon 6975P-C).", "r²SCAN relaxation in a fixed cell (32 atoms, 40 k-points, cell with vacuum, 4 steps): 45 s on 16 vCPUs (AMD EPYC).", "r²SCAN single point, 4 runs: from 13 s (2 atoms, 4,752 k-points) to 2.3 min (32 atoms, 77 k-points, cell with vacuum) on 4 vCPUs, summing to 3.6 min.", "r²SCAN relaxation in a fixed cell (8 atoms, 121 k-points, cell with vacuum, 4 steps): 23 s on 4 vCPUs (AMD EPYC).", "r²SCAN relaxation in a fixed cell, 4 runs (cell with vacuum): from 10 s (16 atoms, 64 k-points, 4 steps) to 50 s (32 atoms, 40 k-points, 4 steps) on 16 vCPUs (AMD EPYC), summing to 98 s.", "r²SCAN single point, 6 runs: from 10 s (2 atoms, 3,993 k-points) to 33 s (8 atoms, 256 k-points, cell with vacuum) on 4 vCPUs (AMD EPYC), summing to 2.1 min.", "r²SCAN single point, 3 runs (cell with vacuum): from 14 s (16 atoms, 121 k-points) to 48 s (32 atoms, 77 k-points) on 16 vCPUs (AMD EPYC), summing to 85 s.", "Together these used 1.8 vCPU-hours.", "These runs were for 7 cuts of its faces together."]}}